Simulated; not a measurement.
{"formula": "CaYCuTe2S", "space_group": "Cmcm", "property": "elastic stiffness", "method": {"name": "r²SCAN, from the stresses under strains of about 1% with the atoms relaxed, at 0 K", "program": "dft", "known_error": "In our tests of r²SCAN on semiconductors and insulators without moments, the bulk modulus was typically 6% from the measured one (167 crystals), and the shear modulus 4%, mostly too high (57)."}, "notes": ["The constants are the independent ones, in Voigt's notation, with x along a and y in the plane of a and b.", "The first three moduli are a polycrystal's, as Hill's means of Reuss's and Voigt's bounds, and they give the sound speeds and the Debye temperature. The hydrostatic bulk modulus is a single crystal's, in the limit of zero pressure. The minimum conductivity is Cahill's estimate of what vibrations alone would carry in the same solid fully disordered, at high temperature, and isn't the crystal's.", "An elastically stable crystal can still have unstable vibrations.", "The values leave out spin–orbit coupling.", "The remaining notes are on the crystal's structure and ground state.", "r²SCAN puts Cu's and Ag's filled d levels too high, so such a compound's gap is typically 0.6 to 1.1 eV too narrow, and can close.", "With spin–orbit coupling a gap in r²SCAN is usually too narrow, so it needn't be nearer the real one than the gap without."], "structure": {"cell": {"a": 4.145, "b": 13.995, "c": 10.439}, "sites": [["Ca", "4c", 0, 0.28, 0.25], ["Y", "4a", 0, 0, 0], ["Cu", "4c", 0, 0.518, 0.25], ["Te", "8f", 0, 0.3506, 0.5695], ["S", "4c", 0, 0.9287, 0.25]], "relaxed_in": "r²SCAN", "starting_structure": "a calculated one from the Open Quantum Materials Database"}, "values": {"bulk_modulus_GPa": 52.5, "shear_modulus_GPa": 30.3, "young_modulus_GPa": 76.2, "poisson_ratio": 0.26, "elastically_stable": true, "elastic_constants_GPa": {"C11": 101, "C12": 30.1, "C13": 26.2, "C22": 89.2, "C23": 33.8, "C33": 102, "C44": 25.2, "C55": 24.8, "C66": 36.4}, "density_g_per_cm3": 5.26, "hydrostatic_bulk_modulus_GPa": 52.5, "bulk_modulus_bounds_GPa": [52.5, 52.5], "shear_modulus_bounds_GPa": [29.8, 30.8], "universal_anisotropy_index": 0.16, "bulk_over_shear_modulus": 1.73, "young_moduli_along_x_y_z_GPa": [88.5, 73.2, 87.0], "linear_compressibilities_along_x_y_z_per_TPa": [6.33, 6.84, 5.9], "longitudinal_sound_speed_km_per_s": 4.2, "transverse_sound_speed_km_per_s": 2.4, "mean_sound_speed_km_per_s": 2.67, "debye_temperature_K": 271, "minimum_lattice_thermal_conductivity_W_per_m_K": 0.58}, "ground_state": {"method": "r²SCAN", "program": "dft", "energy_above_hull_meV_per_atom": 67, "magnetic_order": "none"}, "run_times": {"this_property": ["r²SCAN relaxation in a fixed cell for the elastic constants, 7 runs (12 atoms, 160 k-points): from 28 s to 92 s (both of those: 4 steps) on 16 vCPUs (Intel Xeon), summing to 5.8 min."]}}